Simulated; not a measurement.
{"formula": "CdP4", "space_group": "P2_1/c", "property": "relaxed structure and ground state", "method": {"name": "PBE", "program": "VASP 6.6.1", "in_general": "The crystal is relaxed with density functional theory in VASP, a plane-wave PAW code, using PBE, a GGA functional, with spin. DFT starts from a learned potential's guess (PET-MAD or PET-OMat) where that lies near the starting structure, and from the starting structure too where the guess goes far. A few collinear magnetic orders are tried wherever a moment survives, and the relaxation keeps the starting symmetry unless such an order lowers it. All this is at 0 K, for perfectly ordered crystals, without zero-point energy, spin–orbit coupling, a Hubbard U or long-range dispersion forces. VASP gives the energies, forces and stresses, and our own optimiser moves the atoms and the cell, with the stress corrected for the finite cutoff."}, "values": {"volume_Å3_per_atom": 21.11, "density_g_per_cm3": 3.72, "formation_energy_eV_per_atom": -0.097, "band_gap_eV": 0.47, "least_direct_gap_eV": 0.65, "magnetic_order": "none"}, "structure": {"cell": {"a": 5.325, "b": 5.207, "c": 7.713, "beta": 99.23}, "sites": [["Cd", "2a", 0, 0, 0], ["P", "4e", 0.262, 0.2128, 0.7517], ["P", "4e", 0.3992, 0.6014, 0.1005]], "relaxed_in": "PBE", "starting_structure": "a measured one from the Crystallography Open Database", "before_relaxation": {"space_group": "P2_1/c", "cell": {"a": 5.27, "b": 5.19, "c": 7.66, "beta": 99.47}, "sites": [["Cd", "2a", 0, 0, 0], ["P", "4e", 0.259, 0.205, 0.75], ["P", "4e", 0.398, 0.603, 0.097]]}}, "measured": ["Measured at an unlisted temperature: a = 5.270 Å, b = 5.190 Å, c = 7.660 Å and β = 99.47° (Krebs et al., Zeitschrift für anorganische und allgemeine Chemie 285, 15, 1956; COD 1537549). The relaxed volume is 2.1% larger. In the measured cell, the relaxed fractional coordinates put every atom within 0.05 Å of its measured place."], "notes_on_the_results": {"notes": ["Relaxed CdP₄: space group P2_1/c, 10 atoms in the primitive cell, 21.11 Å³ per atom, 3.72 g/cm³", "Neighbours: Cd has 6 P (2 at 2.66, 2 at 2.77 and 2 at 2.98 Å) [CdP₆ octahedron, uneven bonds, angles 86 to 94°]. P1 has 2 P at 2.20 Å (107° apart) and 2 Cd at 2.66 and 2.77 Å. P2 has 3 P (2 at 2.20 and 1 at 2.28 Å) and 1 Cd at 2.98 Å.", "Formation energy: −0.097 eV per atom, from hcp Cd (space group P6_3/mmc) and black P (space group Cmce; measured enthalpies usually start from red P or else from white P, which lies higher).", "Magnetism: no moments survive from a start with parallel spins.", "Band gap (PBE): 0.47 eV, indirect, from Γ to a point near k = (0.12, 0, −0.23). At their nearest, the two edges' k-points lie 0.22 Å⁻¹ apart. The least direct gap is 0.65 eV, at a point near k = (0.04, 0, −0.01). Here k is in the reciprocal axes of the conventional cell."]}, "run_times": {"this_calculation": ["VASP, PBE single point, 3 runs (10 atoms): from 17 s (24 k-points, spin-polarised, light settings) to 25 s (96 k-points) on 16 vCPUs, summing to 63 s.", "The learned potential PET-OMat, finite-difference Hessian to precondition DFT's relaxation (10 atoms): 12 s on 4 vCPUs (AMD EPYC).", "VASP, PBE relaxation (10 atoms, 48 k-points, 4 steps): 47 s on 16 vCPUs (AMD EPYC).", "VASP, PBE single point with band energies (10 atoms, 96 k-points, bands at 247 k-points): 61 s on 16 vCPUs (AMD EPYC).", "Together these used 46 vCPU-minutes."]}}